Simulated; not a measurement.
{"formula": "K2C5O9N8", "space_group": "P-1", "property": "band gap", "method": {"name": "HSE06, without phonons or spin–orbit coupling, but for the values that name the coupling", "program": "dft", "known_error": "In our tests on 150 semiconductors to which it gave 1 to 4 eV, HSE06 missed the measured gap by 0.3 eV on average, and was up to about 1 eV too narrow in ionic ones."}, "notes": ["Coordinates of k are in the reciprocal axes of the conventional cell."], "values": {"band_gap_eV": 3.6, "gap_type": "indirect", "valence_top_at": "zone-boundary point k = (0, 0.5, 0)", "conduction_bottom_at": "zone-boundary point k = (0.5, 0, −0.5)", "least_direct_gap_eV": 3.64, "least_direct_gap_at": "zone-boundary point k = (0, 0.5, 0)", "band_gap_with_spin_orbit_eV": 3.6}, "structure": {"cell": {"a": 7.305, "b": 7.602, "c": 12.692, "alpha": 96.14, "beta": 95.22, "gamma": 117.52}, "sites": [["K", "2i", 0.0193, 0.1979, 0.3212], ["K", "2i", 0.176, 0.82, 0.0293], ["C", "2i", 0.2843, 0.3479, 0.6369], ["C", "2i", 0.2957, 0.3863, 0.75], ["C", "2i", 0.4139, 0.2926, 0.5764], ["C", "2i", 0.4247, 0.3741, 0.8392], ["C", "2i", 0.4751, 0.8017, 0.5515], ["O", "2i", 0.0433, 0.4266, 0.66], ["O", "2i", 0.0841, 0.4854, 0.8428], ["O", "2i", 0.1425, 0.1037, 0.8701], ["O", "2i", 0.2441, 0.4829, 0.0636], ["O", "2i", 0.2622, 0.989, 0.2681], ["O", "2i", 0.3093, 0.3473, 0.1943], ["O", "2i", 0.3348, 0.7534, 0.4613], ["O", "2i", 0.4306, 0.2129, 0.982], ["O", "2i", 0.4706, 0.9648, 0.81], ["N", "2i", 0.1351, 0.3713, 0.5855], ["N", "2i", 0.148, 0.4385, 0.7655], ["N", "2i", 0.3337, 0.2264, 0.901], ["N", "2i", 0.3637, 0.2237, 0.4686], ["N", "2i", 0.3662, 0.4808, 0.137], ["N", "2i", 0.4076, 0.8506, 0.6389], ["N", "2i", 0.4096, 0.689, 0.3767], ["N", "2i", 0.4529, 0.0562, 0.2713]], "relaxed_in": "r²SCAN", "starting_structure": "a measured one from the Crystallography Open Database"}, "ground_state": {"method": "r²SCAN", "program": "dft", "energy_above_hull_meV_per_atom": 773, "band_gap_eV": 2.72, "magnetic_order": "none"}, "notes_on_the_results": {"notes": ["Spin–orbit coupling doesn't change the gap in r²SCAN on this structure, and so is taken not to change HSE06's."]}, "run_times": {"this_property": ["HSE06 single point with band energies (48 atoms, 18 k-points, bands at 6 k-points): 42 s on 32 vCPUs (AMD EPYC).", "r²SCAN+SOC single point with band energies (48 atoms, 18 k-points, with a search for the band edges over many further k-points): 31 s on 16 vCPUs (AMD EPYC).", "Together these used 31 vCPU-minutes.", "Of these, the runs added for a study of the band edges with spin–orbit coupling (methods run: r²SCAN+SOC) used 8.3 vCPU-minutes.", "A calculation may also rest on runs that weren't added for it."]}}